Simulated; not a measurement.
{"series": "Responses to fields and strains: Ga0.75Sc0.25N with n La on cation sites, in a cell of 48 formula units, stress-free", "what_changes": "the number n", "about": "These values are gathered from the members' own records, and the series may have further members that aren't given here. A pair of members is compared in the methods that have both. The methods disagree on it if two put it in opposite orders, each by more than any stated margin, and it's otherwise too close to tell if one is within that margin. Signs are counted likewise. A percentage is null where the mean size is within the margin. Agreement between methods doesn't show that they're right.", "quantities": [{"quantity": "the wurtzite phase's static permittivity along c", "methods_and_checks": ["DFT, for one domain at 0 K, from structures that the learned potential PET-MAD proposed. Each functional has its own relaxations. Against measurements, the static permittivity of stress-free cells in r²SCAN+rVV10 had errors of +0 to +1% (2 values) in GaN."], "members": [{"member": "n = 0 (Ga36Sc12N48)", "r²SCAN+rVV10": 12.5, "r²SCAN": 12.57, "PBEsol": 13.21, "LDA": 12.82, "HSE06": 12.13}, {"member": "n = 1 (Ga35Sc12LaN48)", "r²SCAN+rVV10": 13.1, "r²SCAN": 13.16, "PBEsol": 13.87, "LDA": 13.5, "HSE06": 12.67}, {"member": "n = 2 (Ga34Sc12La2N48)", "r²SCAN+rVV10": 13.75, "r²SCAN": 13.83, "PBEsol": 14.57, "LDA": 14.21, "HSE06": 13.29}, {"member": "n = 4 (Ga32Sc12La4N48)", "r²SCAN+rVV10": 15.19, "r²SCAN": 15.2, "PBEsol": 16.09, "LDA": 15.8, "HSE06": 14.5}, {"member": "n = 6 (Ga30Sc12La6N48)", "r²SCAN+rVV10": 16.46, "r²SCAN": 16.45, "PBEsol": 17.52, "LDA": 17.17, "HSE06": 15.65}, {"member": "n = 8 (Ga28Sc12La8N48)", "r²SCAN+rVV10": 16.99, "r²SCAN": 17.13, "PBEsol": 18.08, "LDA": 17.61, "HSE06": 16.33}], "agreement": {"margin": 0.05, "all methods": {"on_each_member's_sign": {"agree": 6, "disagree": 0}, "on_each_pair's_order": {"agree": 15, "disagree": 0}}, "r²SCAN against r²SCAN+rVV10": {"on_each_member's_sign": {"agree": 6, "disagree": 0}, "on_each_pair's_order": {"agree": 15, "disagree": 0}, "mean_difference": 0.0583, "mean_absolute_difference_as_percent_of_the_mean_size": 0.4, "mean_absolute_difference_in_changes_between_members_as_percent_of_their_mean_size": 2.9}, "PBEsol against r²SCAN+rVV10": {"on_each_member's_sign": {"agree": 6, "disagree": 0}, "on_each_pair's_order": {"agree": 15, "disagree": 0}, "mean_difference": 0.892, "mean_absolute_difference_as_percent_of_the_mean_size": 6.1, "mean_absolute_difference_in_changes_between_members_as_percent_of_their_mean_size": 8.4}, "LDA against r²SCAN+rVV10": {"on_each_member's_sign": {"agree": 6, "disagree": 0}, "on_each_pair's_order": {"agree": 15, "disagree": 0}, "mean_difference": 0.52, "mean_absolute_difference_as_percent_of_the_mean_size": 3.5, "mean_absolute_difference_in_changes_between_members_as_percent_of_their_mean_size": 8.1}, "HSE06 against r²SCAN+rVV10": {"on_each_member's_sign": {"agree": 6, "disagree": 0}, "on_each_pair's_order": {"agree": 15, "disagree": 0}, "mean_difference": -0.57, "mean_absolute_difference_as_percent_of_the_mean_size": 3.9, "mean_absolute_difference_in_changes_between_members_as_percent_of_their_mean_size": 9.4}}}, {"quantity": "the wurtzite phase's e33, in C/m²", "methods_and_checks": ["DFT, for one domain at 0 K, from structures that the learned potential PET-MAD proposed. Each functional has its own relaxations. This quantity wasn't checked against measurements in GaN."], "members": [{"member": "n = 0 (Ga36Sc12N48)", "r²SCAN+rVV10": 1.52, "r²SCAN": 1.43, "PBEsol": 1.48, "LDA": 1.58, "HSE06": 1.45}, {"member": "n = 1 (Ga35Sc12LaN48)", "r²SCAN+rVV10": 1.57, "r²SCAN": 1.49, "PBEsol": 1.56, "LDA": 1.66, "HSE06": 1.51}, {"member": "n = 2 (Ga34Sc12La2N48)", "r²SCAN+rVV10": 1.64, "r²SCAN": 1.55, "PBEsol": 1.65, "LDA": 1.76, "HSE06": 1.58}, {"member": "n = 4 (Ga32Sc12La4N48)", "r²SCAN+rVV10": 1.87, "r²SCAN": 1.76, "PBEsol": 1.89, "LDA": 2.03, "HSE06": 1.76}, {"member": "n = 6 (Ga30Sc12La6N48)", "r²SCAN+rVV10": 1.91, "r²SCAN": 1.78, "PBEsol": 1.96, "LDA": 2.08, "HSE06": 1.79}, {"member": "n = 8 (Ga28Sc12La8N48)", "r²SCAN+rVV10": 1.69, "r²SCAN": 1.6, "PBEsol": 1.74, "LDA": 1.83, "HSE06": 1.63}], "agreement": {"margin": 0.015, "all methods": {"on_each_member's_sign": {"agree": 6, "disagree": 0}, "on_each_pair's_order": {"agree": 15, "disagree": 0}}, "r²SCAN against r²SCAN+rVV10": {"on_each_member's_sign": {"agree": 6, "disagree": 0}, "on_each_pair's_order": {"agree": 15, "disagree": 0}, "mean_difference": -0.0983, "mean_absolute_difference_as_percent_of_the_mean_size": 5.8, "mean_absolute_difference_in_changes_between_members_as_percent_of_their_mean_size": 10.7}, "PBEsol against r²SCAN+rVV10": {"on_each_member's_sign": {"agree": 6, "disagree": 0}, "on_each_pair's_order": {"agree": 15, "disagree": 0}, "mean_difference": 0.0133, "mean_absolute_difference_as_percent_of_the_mean_size": 1.8, "mean_absolute_difference_in_changes_between_members_as_percent_of_their_mean_size": 22.1}, "LDA against r²SCAN+rVV10": {"on_each_member's_sign": {"agree": 6, "disagree": 0}, "on_each_pair's_order": {"agree": 15, "disagree": 0}, "mean_difference": 0.123, "mean_absolute_difference_as_percent_of_the_mean_size": 7.3, "mean_absolute_difference_in_changes_between_members_as_percent_of_their_mean_size": 26.9}, "HSE06 against r²SCAN+rVV10": {"on_each_member's_sign": {"agree": 6, "disagree": 0}, "on_each_pair's_order": {"agree": 15, "disagree": 0}, "mean_difference": -0.08, "mean_absolute_difference_as_percent_of_the_mean_size": 4.7, "mean_absolute_difference_in_changes_between_members_as_percent_of_their_mean_size": 15.9}}}, {"quantity": "the wurtzite phase's d33 with its plane clamped, in pm/V", "methods_and_checks": ["DFT, for one domain at 0 K, from structures that the learned potential PET-MAD proposed. Each functional has its own relaxations. This quantity wasn't checked against measurements in GaN."], "members": [{"member": "n = 0 (Ga36Sc12N48)", "r²SCAN+rVV10": 5.64, "r²SCAN": 5.3, "PBEsol": 5.78, "LDA": 5.87, "HSE06": 5.33}, {"member": "n = 1 (Ga35Sc12LaN48)", "r²SCAN+rVV10": 6.03, "r²SCAN": 5.71, "PBEsol": 6.33, "LDA": 6.4, "HSE06": 5.74}, {"member": "n = 2 (Ga34Sc12La2N48)", "r²SCAN+rVV10": 6.57, "r²SCAN": 6.23, "PBEsol": 7.04, "LDA": 7.12, "HSE06": 6.29}, {"member": "n = 4 (Ga32Sc12La4N48)", "r²SCAN+rVV10": 8.33, "r²SCAN": 7.84, "PBEsol": 8.98, "LDA": 9.18, "HSE06": 7.74}, {"member": "n = 6 (Ga30Sc12La6N48)", "r²SCAN+rVV10": 9.2, "r²SCAN": 8.55, "PBEsol": 10.08, "LDA": 10.24, "HSE06": 8.42}, {"member": "n = 8 (Ga28Sc12La8N48)", "r²SCAN+rVV10": 8.1, "r²SCAN": 7.69, "PBEsol": 8.93, "LDA": 8.93, "HSE06": 7.76}], "agreement": {"margin": 0.05, "all methods": {"on_each_member's_sign": {"agree": 6, "disagree": 0}, "on_each_pair's_order": {"agree": 14, "disagree": 0, "too_close_to_tell": 1}}, "r²SCAN against r²SCAN+rVV10": {"on_each_member's_sign": {"agree": 6, "disagree": 0}, "on_each_pair's_order": {"agree": 15, "disagree": 0}, "mean_difference": -0.425, "mean_absolute_difference_as_percent_of_the_mean_size": 5.8, "mean_absolute_difference_in_changes_between_members_as_percent_of_their_mean_size": 8.3}, "PBEsol against r²SCAN+rVV10": {"on_each_member's_sign": {"agree": 6, "disagree": 0}, "on_each_pair's_order": {"agree": 14, "disagree": 0, "too_close_to_tell": 1}, "mean_difference": 0.545, "mean_absolute_difference_as_percent_of_the_mean_size": 7.5, "mean_absolute_difference_in_changes_between_members_as_percent_of_their_mean_size": 20.9}, "LDA against r²SCAN+rVV10": {"on_each_member's_sign": {"agree": 6, "disagree": 0}, "on_each_pair's_order": {"agree": 15, "disagree": 0}, "mean_difference": 0.645, "mean_absolute_difference_as_percent_of_the_mean_size": 8.8, "mean_absolute_difference_in_changes_between_members_as_percent_of_their_mean_size": 22.0}, "HSE06 against r²SCAN+rVV10": {"on_each_member's_sign": {"agree": 6, "disagree": 0}, "on_each_pair's_order": {"agree": 14, "disagree": 0, "too_close_to_tell": 1}, "mean_difference": -0.432, "mean_absolute_difference_as_percent_of_the_mean_size": 5.9, "mean_absolute_difference_in_changes_between_members_as_percent_of_their_mean_size": 13.1}}}, {"quantity": "the wurtzite phase's thickness coupling kt², in %", "methods_and_checks": ["DFT, for one domain at 0 K, from structures that the learned potential PET-MAD proposed. Each functional has its own relaxations. This quantity wasn't checked against measurements in GaN."], "members": [{"member": "n = 0 (Ga36Sc12N48)", "r²SCAN+rVV10": 7.2, "r²SCAN": 6.4, "PBEsol": 6.8, "LDA": 7.5, "HSE06": 6.7}, {"member": "n = 1 (Ga35Sc12LaN48)", "r²SCAN+rVV10": 7.6, "r²SCAN": 6.8, "PBEsol": 7.4, "LDA": 8.2, "HSE06": 7.2}, {"member": "n = 2 (Ga34Sc12La2N48)", "r²SCAN+rVV10": 8.1, "r²SCAN": 7.3, "PBEsol": 8.2, "LDA": 9.0, "HSE06": 7.8}, {"member": "n = 4 (Ga32Sc12La4N48)", "r²SCAN+rVV10": 10.4, "r²SCAN": 9.3, "PBEsol": 10.6, "LDA": 11.7, "HSE06": 9.6}, {"member": "n = 6 (Ga30Sc12La6N48)", "r²SCAN+rVV10": 10.8, "r²SCAN": 9.5, "PBEsol": 11.3, "LDA": 12.3, "HSE06": 9.8}, {"member": "n = 8 (Ga28Sc12La8N48)", "r²SCAN+rVV10": 8.3, "r²SCAN": 7.5, "PBEsol": 8.8, "LDA": 9.5, "HSE06": 8.0}], "agreement": {"margin": 0.15, "all methods": {"on_each_member's_sign": {"agree": 6, "disagree": 0}, "on_each_pair's_order": {"agree": 15, "disagree": 0}}, "r²SCAN against r²SCAN+rVV10": {"on_each_member's_sign": {"agree": 6, "disagree": 0}, "on_each_pair's_order": {"agree": 15, "disagree": 0}, "mean_difference": -0.933, "mean_absolute_difference_as_percent_of_the_mean_size": 10.7, "mean_absolute_difference_in_changes_between_members_as_percent_of_their_mean_size": 12.8}, "PBEsol against r²SCAN+rVV10": {"on_each_member's_sign": {"agree": 6, "disagree": 0}, "on_each_pair's_order": {"agree": 15, "disagree": 0}, "mean_difference": 0.117, "mean_absolute_difference_as_percent_of_the_mean_size": 3.6, "mean_absolute_difference_in_changes_between_members_as_percent_of_their_mean_size": 25.2}, "LDA against r²SCAN+rVV10": {"on_each_member's_sign": {"agree": 6, "disagree": 0}, "on_each_pair's_order": {"agree": 15, "disagree": 0}, "mean_difference": 0.967, "mean_absolute_difference_as_percent_of_the_mean_size": 11.1, "mean_absolute_difference_in_changes_between_members_as_percent_of_their_mean_size": 31.6}, "HSE06 against r²SCAN+rVV10": {"on_each_member's_sign": {"agree": 6, "disagree": 0}, "on_each_pair's_order": {"agree": 15, "disagree": 0}, "mean_difference": -0.55, "mean_absolute_difference_as_percent_of_the_mean_size": 6.3, "mean_absolute_difference_in_changes_between_members_as_percent_of_their_mean_size": 19.2}}}, {"quantity": "the wurtzite phase's C33, in GPa", "methods_and_checks": ["DFT, for one domain at 0 K, from structures that the learned potential PET-MAD proposed. Each functional has its own relaxations. Against measurements, the stiffness of stress-free cells in r²SCAN+rVV10 had errors of −2 to +5% (5 values) in GaN."], "members": [{"member": "n = 0 (Ga36Sc12N48)", "r²SCAN+rVV10": 269.0, "r²SCAN": 270.0, "PBEsol": 256.0, "LDA": 269.0, "HSE06": 273.0}, {"member": "n = 1 (Ga35Sc12LaN48)", "r²SCAN+rVV10": 261.0, "r²SCAN": 261.0, "PBEsol": 246.0, "LDA": 259.0, "HSE06": 264.0}, {"member": "n = 2 (Ga34Sc12La2N48)", "r²SCAN+rVV10": 250.0, "r²SCAN": 249.0, "PBEsol": 234.0, "LDA": 247.0, "HSE06": 252.0}, {"member": "n = 4 (Ga32Sc12La4N48)", "r²SCAN+rVV10": 225.0, "r²SCAN": 224.0, "PBEsol": 210.0, "LDA": 221.0, "HSE06": 228.0}, {"member": "n = 6 (Ga30Sc12La6N48)", "r²SCAN+rVV10": 208.0, "r²SCAN": 209.0, "PBEsol": 194.0, "LDA": 203.0, "HSE06": 212.0}, {"member": "n = 8 (Ga28Sc12La8N48)", "r²SCAN+rVV10": 208.0, "r²SCAN": 208.0, "PBEsol": 195.0, "LDA": 205.0, "HSE06": 210.0}], "agreement": {"margin": 1.5, "all methods": {"on_each_member's_sign": {"agree": 6, "disagree": 0}, "on_each_pair's_order": {"agree": 14, "disagree": 1}}, "r²SCAN against r²SCAN+rVV10": {"on_each_member's_sign": {"agree": 6, "disagree": 0}, "on_each_pair's_order": {"agree": 14, "disagree": 0, "too_close_to_tell": 1}, "mean_difference": 0.0, "mean_absolute_difference_as_percent_of_the_mean_size": 0.3, "mean_absolute_difference_in_changes_between_members_as_percent_of_their_mean_size": 3.3}, "PBEsol against r²SCAN+rVV10": {"on_each_member's_sign": {"agree": 6, "disagree": 0}, "on_each_pair's_order": {"agree": 14, "disagree": 0, "too_close_to_tell": 1}, "mean_difference": -14.3, "mean_absolute_difference_as_percent_of_the_mean_size": 6.1, "mean_absolute_difference_in_changes_between_members_as_percent_of_their_mean_size": 4.5}, "LDA against r²SCAN+rVV10": {"on_each_member's_sign": {"agree": 6, "disagree": 0}, "on_each_pair's_order": {"agree": 14, "disagree": 0, "too_close_to_tell": 1}, "mean_difference": -2.83, "mean_absolute_difference_as_percent_of_the_mean_size": 1.2, "mean_absolute_difference_in_changes_between_members_as_percent_of_their_mean_size": 6.3}, "HSE06 against r²SCAN+rVV10": {"on_each_member's_sign": {"agree": 6, "disagree": 0}, "on_each_pair's_order": {"agree": 14, "disagree": 0, "too_close_to_tell": 1}, "mean_difference": 3.0, "mean_absolute_difference_as_percent_of_the_mean_size": 1.3, "mean_absolute_difference_in_changes_between_members_as_percent_of_their_mean_size": 3.3}}}]}